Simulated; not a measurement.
{"material": "amorphous SiO₂/largely crystalline HfO₂ with an oxide layer of W, at 3.6×10¹⁴ cations/cm²", "family": "thinner and thicker dipole layers between amorphous silica and largely crystalline hafnia", "design": {"dopant": "W", "codopant": null, "share": 50, "cations": 4}, "added_cations_1e14_per_cm2": {"W": 3.63}, "method": "Learned potentials made this structure. NEP89 quenched the two films, and PET-MAD relaxed them, and then, with every mass set to 25 u, melted the middle of the stack at 5000 K, held it at 3200 K for 4.5 ps, cooled it to 1400 K in 9 ps and then to 100 K, and relaxed it. r²SCAN at 500 eV (PAW, Γ point, dipole correction) then relaxed it for up to 12 steps, towards 0.12 eV/Å. Atoms tagged 0 stayed where the potentials put them, and those tagged 2 moved as one body. The undoped stacks' and crystalline oxides' values were calculated beforehand in the DFT code, with the same PAW files. A threshold shift is the vacuum step of a blank, which is the same stack with a layer of HfO₂, less this stack's. The blank's layer has as many cations as this one. What HSE06 adds to the blank is taken from a blank with eight. No cell was tested for whether bonds still join the silica to the hafnia.", "check_against_measurements": "At this dose the method failed its check. With La, Al and Y, mean shifts from the blank were 0.165 V off, where predicting no shift gives 0.166, though the three came out in the measured order. From the stack with no layer, which wasn't the check's zero, they were 0.05 V off. The measured values were interpolated or scaled from other doses, and the other elements and quantities are unchecked at this one. No measured shift was compared for W.", "limits": "There is no silicon channel, gate metal or fixed charge, and the layer was put at the interface by hand. The potentials have no explicit long-range electrostatics. PET-MAD's energies favour large dipoles more than r²SCAN's do, so it probably exaggerates differences between layers. The slab's free faces can set its gap. The melt's height is fixed by an assumed volume for each oxide, which the added thickness mostly repeats.", "note": "This is one small glass. Its step scatters from glass to glass by 0.6 to 1.2 V, depending on the layer, so only the mean of many is a prediction. A state's shares are as the DFT code divides it among the atoms, and another division would give other shares.", "zero_of_the_shifts": "The blank only adds HfO₂ to HfO₂, which should shift nothing, yet its vacuum step lies 0.21 ± 0.05 V from that of the stack with no layer, for an unknown cause. So the zero of these shifts is unsure by about that much, and those from the blank were mostly more negative than the measured ones. This layer's mean shift is negative from the blank and positive from the stack with no layer, so the calculation doesn't show which way it moves a threshold.", "threshold_shift_of_all_cells_V": {"mean": -0.189, "standard_error": 0.075, "cells": 126, "mean_from_the_stack_with_no_layer": 0.023}, "r2SCAN": {"vacuum_step_hafnia_less_silica_eV": -2.175, "slab_gap_eV": 3.352, "highest_filled_state_shares": {"O": 0.95, "Si": 0.0, "Hf": 0.05, "W": 0.0}, "lowest_empty_state_shares": {"O": 0.4, "Si": 0.0, "Hf": 0.06, "W": 0.53}, "threshold_shift_V": 0.357, "largest_force_left_eV_per_angstrom": 0.104, "dopants": {"W": {"effective_coordination_number": 4.37, "oxygen_bond_angstrom": 1.831, "share_of_its_oxygens_on_Si": 0.0, "share_of_its_oxygens_on_Hf": 0.84}}, "Si_O_Si_bridges": 47, "oxygens_on_one_Si": 2, "O_O_bonds": 0}, "structure_from_the_learned_potentials": {"cell_angstrom": [10.5, 10.5, 29.0], "elements": "O O O Si O O Si Si O O O O O O Si O O Si Si O O O Si O O Si Si Si Si O O O Si Si O O O O O O O O O Si O Si O O O O O O Si Si Si O Si O Si O Si O O Si O Si Si O O O O O O O Hf Hf O O O Hf O O O Hf O Hf Hf O O O O Hf O Hf O O Hf O Hf O Hf O O Hf O Hf O O O O O O Hf O O O O Hf Hf Hf O O O O O Hf O Hf O O O Hf Hf Hf O O Hf O Hf O O O O O O W O O O O O W O O O O W W O O", "tags": "0101010001001100011110011111000000101000011100110011001110000000111100112121111221111222211111112111122221221222211122112221111212112112212211211111111111111111", "positions_angstrom": [[1.491, 1.993, 8.971], [2.331, 4.372, 10.383], [9.067, 2.102, 5.465], [4.729, 9.25, 11.866], [9.126, 8.83, 7.623], [2.215, 6.165, 12.342], [10.117, 4.784, 8.347], [3.852, 3.66, 6.634], [1.049, 8.034, 7.69], [4.864, 8.657, 10.354], [8.272, 7.332, 5.622], [5.706, 0.946, 8.192], [7.439, 2.16, 9.881], [0.26, 10.163, 9.063], [5.2, 6.271, 7.249], [8.322, 10.027, 5.427], [3.523, 3.583, 8.194], [0.706, 0.924, 9.92], [2.166, 4.605, 11.992], [0.626, 4.14, 12.301], [8.74, 8.83, 11.839], [2.605, 4.09, 5.722], [10.39, 8.672, 8.625], [1.708, 0.352, 11.058], [9.468, 6.222, 11.943], [8.484, 2.1, 11.133], [7.566, 9.897, 11.58], [9.798, 4.678, 11.526], [1.323, 4.971, 6.096], [8.034, 4.657, 5.819], [4.728, 7.453, 6.243], [4.507, 6.543, 8.696], [7.152, 0.854, 8.943], [3.943, 8.838, 6.539], [2.519, 7.624, 10.193], [4.949, 4.838, 6.544], [10.056, 4.696, 9.925], [9.481, 3.463, 7.643], [6.614, 1.457, 5.746], [8.233, 0.871, 7.724], [0.058, 4.29, 5.357], [7.312, 10.084, 9.956], [5.729, 4.003, 15.158], [3.865, 7.895, 9.341], [1.112, 4.947, 7.724], [1.286, 8.006, 6.077], [9.948, 1.665, 10.592], [3.438, 2.213, 10.692], [4.82, 10.1, 6.112], [6.773, 6.34, 7.51], [8.624, 3.577, 11.809], [10.044, 7.721, 9.868], [9.26, 3.594, 6.026], [5.319, 1.043, 6.602], [2.694, 3.046, 9.492], [3.526, 8.362, 12.545], [2.906, 1.147, 11.818], [9.29, 6.03, 7.707], [9.034, 8.709, 5.998], [0.013, 8.662, 5.349], [8.076, 6.075, 6.626], [2.578, 8.879, 5.688], [1.52, 6.485, 5.599], [8.101, 0.973, 6.101], [6.271, 9.292, 12.354], [2.262, 7.654, 11.798], [9.863, 7.744, 11.481], [0.786, 8.246, 12.105], [3.565, 8.89, 8.118], [4.25, 2.17, 6.206], [4.227, 0.264, 12.031], [7.965, 0.897, 12.114], [6.909, 5.4, 22.945], [10.316, 8.754, 17.495], [4.197, 5.637, 23.045], [4.536, 9.298, 19.203], [6.18, 0.35, 19.573], [10.355, 3.345, 18.612], [9.879, 8.942, 14.558], [4.314, 1.734, 23.084], [8.221, 0.285, 23.087], [0.472, 10.15, 19.784], [7.734, 3.764, 19.872], [9.345, 9.109, 19.299], [3.818, 6.387, 15.099], [6.978, 7.327, 22.258], [1.415, 3.593, 21.476], [5.275, 7.35, 23.478], [10.495, 3.517, 23.064], [2.253, 9.824, 15.276], [3.374, 9.48, 20.876], [3.443, 8.133, 15.951], [5.643, 5.516, 17.675], [0.53, 1.428, 18.775], [8.264, 1.359, 20.765], [6.826, 0.463, 15.882], [9.571, 9.107, 22.88], [5.17, 7.336, 19.106], [4.044, 5.47, 19.239], [10.363, 7.371, 19.727], [7.56, 1.847, 18.915], [8.038, 8.085, 23.651], [8.324, 6.21, 21.114], [9.187, 5.136, 22.638], [5.704, 1.983, 21.651], [3.802, 2.244, 18.634], [2.728, 2.143, 22.003], [4.907, 5.424, 21.23], [0.155, 5.646, 17.789], [2.343, 5.049, 22.482], [2.992, 0.026, 23.244], [8.496, 9.04, 21.169], [6.399, 3.905, 21.496], [0.328, 0.657, 16.033], [2.457, 6.649, 20.031], [1.964, 2.078, 17.426], [10.27, 6.796, 23.124], [4.186, 8.963, 22.714], [3.684, 4.485, 14.898], [2.062, 1.511, 15.222], [4.644, 3.684, 23.559], [5.505, 0.044, 23.204], [8.032, 3.324, 22.543], [2.904, 8.604, 18.012], [9.095, 0.735, 18.363], [9.28, 5.177, 19.308], [2.414, 3.926, 19.463], [9.398, 1.828, 22.421], [7.567, 8.858, 18.293], [0.219, 0.379, 23.032], [4.222, 0.363, 17.81], [1.535, 4.184, 17.502], [6.841, 0.144, 21.579], [1.354, 7.3, 18.28], [7.764, 3.701, 17.238], [2.89, 7.377, 22.94], [1.7, 0.247, 21.511], [2.475, 1.162, 19.698], [1.307, 6.854, 21.733], [5.812, 8.798, 21.311], [0.319, 1.944, 20.892], [0.046, 5.067, 20.996], [0.849, 8.823, 21.847], [4.986, 3.609, 19.642], [1.879, 3.679, 15.468], [0.449, 9.293, 15.818], [2.729, 5.866, 17.634], [6.988, 7.181, 16.002], [5.222, 8.799, 17.118], [3.298, 4.049, 13.017], [5.844, 2.174, 17.671], [6.687, 7.387, 17.669], [2.262, 1.558, 13.26], [4.698, 9.412, 14.842], [4.088, 1.509, 15.442], [1.451, 7.634, 16.059], [5.168, 0.121, 16.087], [6.03, 3.884, 16.915], [7.966, 6.33, 18.42], [3.957, 3.733, 17.11]]}, "structure_after_r2SCAN": {"cell_angstrom": [10.5, 10.5, 29.0], "elements": "O O O Si O O Si Si O O O O O O Si O O Si Si O O O Si O O Si Si Si Si O O O Si Si O O O O O O O O O Si O Si O O O O O O Si Si Si O Si O Si O Si O O Si O Si Si O O O O O O O Hf Hf O O O Hf O O O Hf O Hf Hf O O O O Hf O Hf O O Hf O Hf O Hf O O Hf O Hf O O O O O O Hf O O O O Hf Hf Hf O O O O O Hf O Hf O O O Hf Hf Hf O O Hf O Hf O O O O O O W O O O O O W O O O O W W O O", "tags": "0101010001001100011110011111000000101000011100110011001110000000111100112121111221111222211111112111122221221222211122112221111212112112212211211111111111111111", "positions_angstrom": [[1.491, 1.993, 8.971], [2.328, 4.348, 10.35], [9.067, 2.102, 5.465], [4.785, 9.211, 11.841], [9.126, 8.83, 7.623], [2.272, 6.142, 12.332], [10.117, 4.784, 8.347], [3.852, 3.66, 6.634], [1.049, 8.034, 7.69], [4.895, 8.616, 10.338], [8.272, 7.332, 5.622], [5.706, 0.946, 8.192], [7.474, 2.15, 9.888], [0.238, 10.165, 9.062], [5.2, 6.271, 7.249], [8.322, 10.027, 5.427], [3.523, 3.583, 8.194], [0.727, 0.908, 9.913], [2.201, 4.59, 11.948], [0.667, 4.136, 12.295], [8.796, 8.835, 11.814], [2.605, 4.09, 5.722], [10.39, 8.672, 8.625], [1.79, 0.308, 10.981], [9.504, 6.209, 11.945], [8.516, 2.08, 11.144], [7.602, 9.878, 11.559], [9.826, 4.663, 11.528], [1.323, 4.971, 6.096], [8.034, 4.657, 5.819], [4.728, 7.453, 6.243], [4.507, 6.543, 8.696], [7.152, 0.854, 8.943], [3.943, 8.838, 6.539], [2.537, 7.608, 10.182], [4.949, 4.838, 6.544], [10.061, 4.678, 9.926], [9.481, 3.463, 7.643], [6.614, 1.457, 5.746], [8.233, 0.871, 7.724], [0.058, 4.29, 5.357], [7.32, 10.078, 9.946], [5.959, 3.873, 14.92], [3.874, 7.89, 9.328], [1.112, 4.947, 7.724], [1.286, 8.006, 6.077], [9.993, 1.638, 10.643], [3.516, 2.189, 10.598], [4.82, 10.1, 6.112], [6.773, 6.34, 7.51], [8.661, 3.555, 11.828], [10.07, 7.703, 9.861], [9.26, 3.594, 6.026], [5.319, 1.043, 6.602], [2.7, 3.032, 9.463], [3.557, 8.352, 12.534], [2.998, 1.115, 11.705], [9.29, 6.03, 7.707], [9.034, 8.709, 5.998], [0.013, 8.662, 5.349], [8.076, 6.075, 6.626], [2.578, 8.879, 5.688], [1.52, 6.485, 5.599], [8.101, 0.973, 6.101], [6.326, 9.231, 12.323], [2.298, 7.63, 11.78], [9.899, 7.728, 11.471], [0.828, 8.22, 12.087], [3.565, 8.89, 8.118], [4.25, 2.17, 6.206], [4.317, 0.239, 11.952], [7.977, 0.876, 12.115], [7.154, 5.284, 22.702], [10.579, 8.653, 17.292], [4.442, 5.521, 22.801], [4.777, 9.173, 18.954], [6.426, 0.231, 19.327], [10.579, 3.232, 18.403], [10.023, 8.813, 14.418], [4.558, 1.618, 22.841], [8.466, 0.17, 22.843], [0.688, 10.053, 19.568], [7.976, 3.658, 19.626], [9.576, 9.003, 19.065], [4.083, 6.287, 14.918], [7.223, 7.212, 22.015], [1.66, 3.477, 21.232], [5.52, 7.234, 23.234], [10.74, 3.401, 22.821], [2.456, 9.753, 15.067], [3.622, 9.369, 20.629], [3.678, 8.048, 15.701], [5.909, 5.371, 17.428], [0.752, 1.318, 18.546], [8.508, 1.25, 20.517], [7.044, 0.399, 15.62], [9.816, 8.992, 22.636], [5.413, 7.211, 18.842], [4.293, 5.343, 18.991], [10.592, 7.264, 19.494], [7.8, 1.729, 18.664], [8.282, 7.97, 23.408], [8.569, 6.094, 20.87], [9.432, 5.021, 22.395], [5.949, 1.868, 21.408], [4.044, 2.12, 18.418], [2.972, 2.028, 21.759], [5.152, 5.308, 20.986], [0.397, 5.54, 17.579], [2.588, 4.934, 22.238], [3.236, -0.09, 23.0], [8.741, 8.925, 20.926], [6.644, 3.79, 21.253], [0.513, 0.542, 15.846], [2.698, 6.539, 19.786], [2.201, 1.971, 17.221], [10.515, 6.681, 22.881], [4.431, 8.848, 22.471], [3.917, 4.39, 14.708], [2.251, 1.417, 15.073], [4.889, 3.568, 23.316], [5.75, -0.071, 22.961], [8.277, 3.208, 22.3], [3.151, 8.473, 17.766], [9.325, 0.613, 18.125], [9.508, 5.086, 19.082], [2.667, 3.813, 19.235], [9.643, 1.713, 22.178], [7.81, 8.714, 18.044], [0.464, 0.264, 22.788], [4.441, 0.239, 17.582], [1.757, 4.079, 17.293], [7.086, 0.028, 21.335], [1.597, 7.181, 18.051], [8.003, 3.483, 16.977], [3.135, 7.262, 22.697], [1.945, 0.132, 21.268], [2.705, 1.05, 19.469], [1.552, 6.739, 21.489], [6.056, 8.682, 21.068], [0.559, 1.837, 20.656], [0.291, 4.955, 20.76], [1.094, 8.708, 21.604], [5.24, 3.492, 19.408], [2.111, 3.6, 15.297], [0.66, 9.187, 15.611], [2.969, 5.739, 17.402], [7.197, 7.057, 15.734], [5.474, 8.701, 16.871], [3.408, 4.008, 12.864], [6.057, 2.04, 17.447], [6.918, 7.259, 17.404], [2.361, 1.557, 13.132], [4.921, 9.344, 14.621], [4.297, 1.427, 15.228], [1.69, 7.539, 15.81], [5.391, 0.052, 15.86], [6.278, 3.738, 16.671], [8.215, 6.192, 18.117], [4.212, 3.612, 16.901]]}, "run_times": ["melt and quench of 2 cells with the learned potential PET-MAD, 64 runs (160 atoms): 2,167 to 4,503 s each on 4 vCPUs (AMD EPYC, Intel Xeon).", "r²SCAN relaxation, 128 runs (160 atoms): 120 to 863 s each on 16 vCPUs (AMD EPYC, Intel Xeon).", "HSE06 single point, 4 runs (160 atoms): 440 to 1,287 s each on 16 vCPUs (AMD EPYC, Intel Xeon)."]}